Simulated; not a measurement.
{"formula": "LaGe3", "space_group": "R-3m", "property": "phonon-limited electrical resistivity", "method": {"name": "An attempt at harmonic phonons and their coupling to the electrons by linear response in r²SCAN, without spin–orbit coupling", "program": "dft", "known_error": "In our tests, several metals that have been made had an imaginary phonon in PBEsol, and of the 48 that didn't, three had one in r²SCAN."}, "caution": "The crystal's structure or ground state is in some doubt; see the notes after the results.", "structure": {"cell": {"a": 6.425, "c": 22.12}, "sites": [["La", "3a", 0, 0, 0], ["La", "6c", 0, 0, 0.2167], ["Ge", "9e", 0.5, 0, 0], ["Ge", "18h", 0.1361, 0.8639, 0.5575]], "relaxed_in": "r²SCAN", "starting_structure": "a calculated one from the Open Quantum Materials Database"}, "values": {"resistivity_300K_microohm_cm": null}, "ground_state": {"method": "r²SCAN", "program": "dft", "energy_above_hull_meV_per_atom": 101, "magnetic_order": "none"}, "notes_on_the_results": {"notes": ["No value is given. In r²SCAN it has an imaginary harmonic phonon, of 4.4i meV at q = (0, 0, 1) in the reciprocal axes of the cell that is given. The crystal may distort, or be held by its atoms' own motion, or the functional may be wrong. A mode this small can also come from too few k-points. In that phonon, Ge has 93% of the atoms' mean square displacement. That displacement is 89% in the plane of a and b and 11% along c. Of the mean square motion between Ge and its nearest neighbours (Ge and La), 63% is along the bonds and the rest across them.", "The remaining notes are on the crystal's structure and ground state.", "Another structure of this formula, one built by analogy in space group Cmcm, lies 22 meV per atom below the crystal."]}, "run_times": {"this_property": ["r²SCAN single point, 2 runs (12 atoms): 4 s (36 k-points) and 31 s (432 k-points) on 4 vCPUs (Intel Xeon).", "r²SCAN relaxation (12 atoms, 196 k-points, 3 steps): 6 s on 16 vCPUs (AMD EPYC).", "r²SCAN DFPT electron–phonon coupling with its ground state, Boltzmann resistivity and Eliashberg equations, stopped early after an imaginary phonon (12 atoms, 243 k-points, 9-point q-mesh): 7.5 min on 60 vCPUs (Intel Xeon).", "Together these used 7.5 vCPU-hours."]}}